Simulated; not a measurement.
{"formula": "Ca2BiSbO6", "space_group": "R3", "property": "piezoelectric response", "method": {"name": "r²SCAN, from the Berry phases and stresses of strained cells, the Born charges and the vibrations at Γ, at 0 K", "program": "dft", "known_error": "In our tests of r²SCAN on three crystals like wurtzite, d₃₃ was 2 to 20% from the measured one, and a soft crystal's coefficients, or those whose electrons' and atoms' parts largely cancel, can be much further off."}, "notes": ["The coefficients are the independent ones of one domain, in Voigt's notation, with x along a and y in the plane of a and b. e is for a held strain, and d for a free crystal. Both change sign in the inverted crystal.", "The values leave out spin–orbit coupling.", "The remaining notes are on the crystal's structure and ground state.", "With spin–orbit coupling a gap in r²SCAN is usually too narrow, so it needn't be nearer the real one than the gap without."], "structure": {"cell": {"a": 5.733, "c": 14.983}, "sites": [["Ca", "3a", 0, 0, 0], ["Ca", "3a", 0, 0, 0.4904], ["Bi", "3a", 0, 0, 0.2196], ["Sb", "3a", 0, 0, 0.7064], ["O", "9b", 0.0155, 0.3912, 0.4386], ["O", "9b", 0.0721, 0.6899, 0.2853]], "relaxed_in": "r²SCAN", "starting_structure": "a calculated one from the Alexandria database"}, "values": {"largest_longitudinal_e_C_per_m2": 2.36, "largest_longitudinal_d_pC_per_N": 25.2, "largest_shear_d_pC_per_N": 23.8, "size_of_hydrostatic_d_pC_per_N": 13.6, "largest_longitudinal_g_mV_m_per_N": 104, "largest_thickness_coupling_k2_percent": 18.4, "largest_shear_thickness_coupling_k2_percent": 12.0, "largest_clamped_film_e31f_C_per_m2": 1.31, "largest_harvesting_figure_GPa": 7.5, "e_C_per_m2": {"e11": 0.07, "e14": 0.22, "e15": 0.79, "e22": 0.08, "e31": 0.23, "e33": 2.36}, "d_pC_per_N": {"d11": 2.0, "d14": 4.2, "d15": 14.3, "d22": 1.3, "d31": -5.8, "d33": 25.2}, "elastic_constants_GPa": {"C11": 226, "C12": 112, "C13": 87.2, "C33": 134, "C44": 58.8, "C14": 1.1, "C15": -12.1}}, "ground_state": {"method": "r²SCAN", "program": "dft", "energy_above_hull_meV_per_atom": 43, "magnetic_order": "none"}, "notes_on_the_results": {"notes": ["The longitudinal e is largest in size along c, at +2.36 C/m². Of that, +0.27 comes from the electrons with the atoms held, and +2.09 from the atoms' shifts.", "A plate's most nearly longitudinal thickness vibration has a coupling k² of up to 18.4%, with the plate's normal along c. Along it, the static permittivity with the cell held is 20.8, and the stiffness against stretching is 134 GPa. A shear thickness vibration's k² is up to 12.0%, with the normal along (x, y, z) = (0.42, 0.56, 0.71). Its motion is along (x, y, z) = (−0.45, −0.43, 0.78), with an e of 0.97 C/m² in size and a stiffness at zero field of 41.5 GPa. The static permittivity along that normal is 18.7.", "In a film that its substrate holds in the plane, the transverse coefficient e₃₁,f, which is the charge on its faces for a stretch in the plane, is up to 1.31 C/m² in size, with the film's normal along (x, y, z) = (−0.03, 0.00, 1.00). With that normal, e₃₁,f is −1.30 C/m² for a stretch along (x, y, z) = (−0.48, 0.88, −0.02), against −1.29 for one across that. Of the −1.30, −0.28 comes from the electrons with the atoms held, and −1.02 from the atoms' shifts. The harvesting figure e₃₁,f²/ε is up to 7.5 GPa, with the normal along (x, y, z) = (−0.03, 0.00, 1.00), where the film's relative permittivity is 25.5.", "In size, the largest longitudinal d is 25.2 pC/N, along c. The largest voltage coefficient g of a plate with electrodes on its faces, which is d over the free crystal's permittivity, both along its normal, is 104 mV m/N, along c. The largest shear coefficient of any cut is 23.8 pC/N in size, with the field along (x, y, z) = (0.44, 0.56, 0.71), and the shear in a plane that contains the field. The hydrostatic coefficient, which is the polarisation that an equal pressure on all sides gives, is 13.6 pC/N in size. For a field along the polar axis, in whichever sense gives the larger result, the least of the three principal strain coefficients is −5.8 pC/N.", "The remaining notes are on the crystal's structure and ground state.", "Without spin–orbit coupling, a wide gap in r²SCAN of an oxide of Bi is typically within about 10% of the measured edge of absorption."]}, "run_times": {"this_property": ["r²SCAN DFPT Γ-point phonons, permittivity and Born charges with their ground state (10 atoms, 4×4×4 k-mesh, further k-points of its own for the field's response): 33 s on 16 vCPUs (Intel Xeon).", "r²SCAN single point with Berry-phase polarisation, 5 runs (10 atoms, 5×5×5 k-mesh): 13 to 26 s each on 4 vCPUs (Intel Xeon), summing to 1.9 min.", "Together these used 17 vCPU-minutes."]}}